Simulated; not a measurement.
{"formula": "YPd2Ga2", "space_group": "I4/mmm", "property": "relaxed structure and formation energy", "method": {"name": "r²SCAN", "program": "dft", "known_error": "On alloys and other crystals with few anions or none in our tests, it missed measured formation enthalpies by 0.05 eV per atom and volumes by 1.5% on average. Its competing phases and elements may have used any of our builds. Put on one zero, their energies agreed within 0.13 meV per atom in nine of ten, but about one magnetic run in fifty ended in another state."}, "notes": ["A learned potential took the relaxation's first steps, and DFT finished it. No distortion of lower symmetry was looked for, except any that an order of spins or orbitals brings, so the crystal may be unstable against one.", "The hull is built from a list of measured and predicted phases of these elements, in the same method. Most of those were relaxed by a learned potential and then loosely by DFT, which in a few left the potential's cell as it was.", "In our tests the cohesive energies of 22 transition metals missed by 0.4 eV per atom on average, and a compound carries its elements' errors in proportion.", "The states at the Fermi level are averaged over about 0.1 eV.", "The formation energy is relative to hcp Y (ferromagnetic in r²SCAN, unlike the real metal; the moments lower that metal by about 40 meV per Y atom), fcc Pd (ferromagnetic in r²SCAN, unlike the real metal; the moments lower that metal by about 10 meV per Pd atom) and α-Ga."], "structure": {"cell": {"a": 4.169, "c": 10.468}, "sites": [["Y", "2a", 0, 0, 0], ["Pd", "4d", 0, 0.5, 0.25], ["Ga", "4e", 0, 0, 0.3812]], "relaxed_in": "r²SCAN", "before_relaxation": {"source": "a calculated one from the Alexandria database", "space_group": "I4/mmm", "cell": {"a": 4.21, "c": 10.519}, "sites": [["Y", "2a", 0, 0, 0], ["Pd", "4d", 0, 0.5, 0.25], ["Ga", "4e", 0, 0, 0.3813]]}}, "values": {"formation_energy_eV_per_atom": -0.823, "energy_above_hull_meV_per_atom": 32, "cohesive_energy_eV_per_atom": 4.42, "band_gap_eV": 0.0, "states_at_fermi_level_per_eV_per_atom": 0.66, "unenhanced_sommerfeld_coefficient_mJ_per_K2_per_mol_of_atoms": 1.55, "density_g_per_cm3": 8.05, "volume_Å3_per_atom": 18.19, "magnetic_order": "none", "dimensions_of_bonding": 3, "is_polar": false, "nearest_neighbours_Å": {"Ga–Ga": 2.49, "Pd–Ga": 2.5, "Y–Ga": 3.2}, "neighbours": {"Y": "8 Ga at 3.20 Å and 8 Pd at 3.35 Å", "Pd": "4 Ga at 2.50 Å, 4 Pd at 2.95 Å and 4 Y at 3.35 Å [distorted cuboctahedron]", "Ga": "1 Ga at 2.49 Å, 4 Pd at 2.50 Å and 4 Y at 3.20 Å"}, "lowest_mixture_of_other_formulas": [{"formula": "YPd3Ga2", "space_group": "P6_3/mmc", "share_of_atoms": 0.6, "formation_energy_eV_per_atom": -0.853, "structure_is_from": "Alexandria"}, {"formula": "YPdGa2", "space_group": "Cmcm", "share_of_atoms": 0.4, "formation_energy_eV_per_atom": -0.857, "structure_is_from": "the Materials Project"}], "energy_above_that_mixture_meV_per_atom": 32}, "notes_on_the_results": {"notes": ["Another structure of this formula, one built by analogy with a form of CePd₂Ga₂, in space group P4/nmm, lies 14 meV per atom below the crystal. That structure has a formation energy of −0.836 eV per atom and 18.3 Å³ per atom, and is listed with 10 atoms in its primitive cell. On its own mesh of k-points, that structure's gap is zero in r²SCAN.", "The relaxed crystal is itself among the listed phases, one built by analogy with a form of SmPd₂Ga₂.", "No lower state came from starting with parallel or opposed spins."]}, "run_times": {"relaxation_and_ground_state": ["The learned potential PET-MAD, first guess at the structure, which DFT may not use (5 atoms): 10 s on 4 vCPUs (AMD EPYC).", "r²SCAN single point, 10 runs: from 5 s (5 atoms, 392 k-points, light settings) to 25 s (10 atoms, 200 k-points, spin-polarised, light settings) on 4 vCPUs (AMD EPYC), summing to 1.9 min.", "r²SCAN single point (10 atoms, 288 k-points, spin-polarised, light settings): 12 s on 16 vCPUs (AMD EPYC).", "r²SCAN relaxation, 2 runs (5 atoms): 15 s (400 k-points, 7 steps) and 17 s (972 k-points, 5 steps) on 4 vCPUs (AMD EPYC).", "r²SCAN single point with band energies (5 atoms, 512 k-points, bands at 210 k-points): 14 s on 4 vCPUs (AMD EPYC).", "Together these used 14 vCPU-minutes."]}}